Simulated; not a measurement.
{"reaction": "[Cd(H₂O)₇]²⁺ + F⁻ ⇌ [CdF(H₂O)₅]⁺ + 2 H₂O", "what": "Binding of F⁻, to give Cd(II) with 1 × fluoride, at a net charge of +1", "ligand": {"name": "fluoride", "as_a_neutral_molecule": "HF", "SMILES_without_its_movable_protons,_and_with_its_donors_numbered": "[F-:1]"}, "about": "An equilibrium in water at 25 °C and infinite dilution, of the sort that decides what wet etches, cleans and polishes dissolve and keep in solution. A complex here has one central atom, and is given in its lowest form found, with whatever number of bound waters that has. Ions and ligands are crossed to fill series, so many of these species would really precipitate, polymerise or react further, or form too slowly to be seen, and none of that is considered.", "series": ["Binding of F⁻, to give M(II) with 1 × fluoride, at a net charge of +1", "Binding of L, with a charge of −1, to give Cd(II) with 1 × L, at a net charge of +1", "Binding of F⁻, to give Cd(II) with n × fluoride, at a net charge of +2 − n"], "method": {"solvent": "There are two models of the water, both inside a continuum. The fuller one gives each solute 12 explicit outer waters, beyond any that are bound to its centre. The other has no outer waters. The continuum has no hydrogen bonds, and hydrates small or highly charged ions too weakly, so without outer waters a reaction that neutralises charge is often too favourable by many powers of ten.", "structures": "The learned potential OrbMol-v2, with a cheap continuum and corrections from DFT, searched the number of bound waters, the donors, the protons' places, the shape and the conformation. The lowest forms were then relaxed in B3LYP-D4 by PySCF, in C-PCM water with SMD's radii, with def2-SVP on H to F, def2-TZVP on heavier atoms (less the main groups' f functions), and diffuse functions on N, chalcogens and halogens. They were ranked by their free energy in ωB97M-V, the main method, less 8 kJ/mol for each bound water, which is our estimate of its gain from outer waters. The lowest was given outer waters, as were any close second and any likely form with one or two more bound waters, which may last only among outer ones. The lowest of those was then taken, by that method and the potential's vibrations, or by DFT's own where those were in doubt. It's used in every method. The model with no outer waters uses the form from which that cluster was begun, which needn't be its own lowest. Except under its clusters, a species is described below as it is with no outer waters.", "outer_waters": "The learned potential searched about 250 arrangements of the outer waters on that form, and B3LYP-D4 relaxed the whole of the likeliest cluster in which the solute keeps its protons and ligands. Its vibrations are from one-sided differences of DFT's forces, less the potential's estimate of their anharmonic error. A solute X has the chemical potential of X(H₂O)₁₂, less that of (H₂O)₁₂ at a twelfth of the liquid's concentration. One minimum so stands for the liquid's many arrangements. Bound waters may come off as it relaxes, which leaves more than 12 outer ones, and those further ones are subtracted at water's own chemical potential. The solute's conformation isn't searched again among the waters, so it may keep an inner hydrogen bond that they would really open. A free ligand, or an ion with only water's ligands, usually has the mean of two or three independent searches. Any CCSD(T) value with outer waters is ωB97M-V's, plus what CCSD(T) changes in the reaction without them, in which each proton is for this counted as H₃O⁺ less H₂O. There is none if a species has another form among the waters.", "free_energies": "All methods share the terms for nuclear motion: a rigid rotor with B3LYP-D4's unscaled harmonic vibrations, from differences of its forces, with Grimme's free-rotor entropy for modes under about 100 cm⁻¹. Small imaginary wavenumbers, which waters' nearly free turns often give, count as real. The terms include the spin's multiplicity and the symmetry number, which for a complex and its clusters is that of its donors on the nearest ideal polyhedron, halved if it's chiral and its ligand isn't. A linear complex has the whole molecule's, if that is larger. Other forms, conformers and orbital degeneracy aren't counted. Solutes are at 1 mol/L, and water is the pure liquid.", "energies": "Final energies are single points by PySCF, in the def2-TZVPD basis with density fitting, in SMD's continuum of water at 25 °C, with SMD18's radii for Br and I and at least 2 Å for each metal. Elements past Kr have def2's scalar-relativistic core potentials, and there is no other relativity, no spin–orbit coupling and no counterpoise correction. The second continuum is C-PCM, with 1.2 times the van der Waals radii (1.32 Å for H, and at least 2.4 Å for metals) and no surface tensions. The values in a vacuum are on the same structures. There most ions with two or more negative charges don't bind their last electrons, which only the basis holds in. CCSD(T) is a composite estimate of its basis limit in a vacuum, with ωB97M-V's solvation energy added: Hartree–Fock in quadruple zeta, MP2's correlation extrapolated from triple and quadruple zeta (both by PySCF), and Psi4's DLPNO-CCSD(T) less its local MP2 in triple zeta, with its normal cut-offs, but for a tight one on pairs and looser ones on triples. The bases are jun-cc-pV(n+d)Z for H, B to F and Al to Cl, cc-pwCVnZ for the d block, and aug-cc-pwCVnZ less its highest diffuse shell for the heavier p block, with core potentials from Cu on. The d block's outer cores and the heavier p block's d shells are correlated, and other cores are frozen. On 14 small reactions of ours, the local approximation was 0.014 eV (0.6% of their mean size) from canonical CCSD(T) on average, and at most 0.04 eV (3%), and bound every complex a little too weakly.", "water": "With outer waters, a water molecule's chemical potential is the step from (H₂O)₁₂ to (H₂O)₁₃, by the means of about 16 searches of each. Without them, it's that of one molecule in the continuum, at 55.34 mol/L.", "properties": "Charges, spins and Wiberg's bond orders are of ωB97M-V's orbitals in SMD, in intrinsic atomic orbitals that are built on the free atoms' Hartree–Fock orbitals. The frontier levels are that calculation's too, where the lowest empty one is often a diffuse state, and the dipole is about the centre of mass.", "tests": "Of 464 species that were searched again with twice the starts, 13 came out over 14 kJ/mol lower with outer waters, which is 2.5 powers of ten in a constant, and 13 as much higher. The largest fall was 25 kJ/mol. Of 925 searches of outer waters on ions that had several, 1 ended over 25 kJ/mol above their middle one, or the lower of two. Such a stray is left out, but wouldn't be noticed in a complex with a ligand, which nearly always has only one. In 189 reactions with no outer waters, ωB97M-V/def2-QZVPPD was 2.9 kJ/mol from the main method on average (4.2% of their free energies' mean size). In 189 reactions with no outer waters, ωB97M-V by Psi4 was 0.9 kJ/mol from the main method on average (1.3% of their free energies' mean size).", "runs": "The runs below include those on rival forms, whose warnings needn't apply to the forms that are used."}, "results": [{"model": "with 12 outer waters", "equation": "[Cd(H₂O)₇]²⁺ + F⁻ ⇌ [CdF(H₂O)₅]⁺ + 2 H₂O", "known_error": "Against 553 binding constants that were measured, or follow from measured constants, ωB97M-V's values with 12 outer waters were 2.5 powers of ten off on average (50% of their mean size), with a mean error of +1.8. The other methods' average misses were: PBE0-D3(BJ) 3.3, r²SCAN-D4 2.9, CCSD(T) 2.5 (on 131). Between like-charged cases that differ only in the ion or the ligand, the 2741 changes were off by 67% of their measured mean size, and 92% of the 1754 of a power of ten or more had the right sign. Within one oxidation state, the 2708 changes were off by 67% of their measured mean size, and 92% of the 1736 of a power of ten or more had the right sign. The check of ωB97M-V, whose marks were 2 powers of ten, 50% and 85%, was missed. For the 270 with a ligand that we class, like this one, as binding by one donor, the mean error was +0.3, with a standard deviation of 1.9. For the 137 with this case's charges, the mean error was +1.3, with a standard deviation of 2.0. For the 25 with this ion, the mean error was +1.1, with a standard deviation of 2.6. For the 44 with this ligand, the mean error was +0.1, with a standard deviation of 1.5.", "scatter": "Independent searches of one solute's outer waters scatter by about 6 kJ/mol, which here is a standard deviation of about 1.4 in the value.", "log₁₀ K of binding": {"ωB97M-V": 1.4, "PBE0-D3(BJ)": 3.6, "r²SCAN-D4": 2.3, "CCSD(T)": 3.8}, "agreement": "The 4 methods agree in sign, and span 2.4, or 171% of ωB97M-V's value. They share the structures and the model of the water, whose errors aren't in that spread."}, {"model": "with no outer waters", "equation": "[Cd(H₂O)₇]²⁺ + F⁻ ⇌ [CdF(H₂O)₅]⁺ + 2 H₂O", "known_error": "Against 553 binding constants that were measured, or follow from measured constants, ωB97M-V's values with no outer waters were 9.3 powers of ten off on average (185% of their mean size), with a mean error of +9.3. The other methods' average misses were: PBE0-D3(BJ) 10.0, r²SCAN-D4 10.1, LC-ωPBE-D3(BJ) 10.4, CCSD(T) 9.1 (on 188). Between like-charged cases that differ only in the ion or the ligand, the 2741 changes were off by 121% of their measured mean size, and 93% of the 1754 of a power of ten or more had the right sign. Within one oxidation state, the 2708 changes were off by 120% of their measured mean size, and 93% of the 1736 of a power of ten or more had the right sign. The check of ωB97M-V, whose marks were 2 powers of ten, 50% and 85%, was missed. For the 270 with a ligand that we class, like this one, as binding by one donor, the mean error was +6.9, with a standard deviation of 5.1. For the 137 with this case's charges, the mean error was +7.7, with a standard deviation of 4.2. For the 25 with this ion, the mean error was +6.9, with a standard deviation of 4.5. For the 44 with this ligand, the mean error was +14.4, with a standard deviation of 3.7.", "log₁₀ K of binding": {"ωB97M-V": 12.9, "PBE0-D3(BJ)": 13.7, "r²SCAN-D4": 13.5, "LC-ωPBE-D3(BJ)": 13.4, "CCSD(T)": 15.3}, "agreement": "The 5 methods agree in sign, and span 2.4, or 19% of ωB97M-V's value. They share the structures and the model of the water, whose errors aren't in that spread.", "in_another_continuum": {"ωB97M-V in C-PCM": 14.8}}], "free_energy's_parts_kJ_per_mol": {"ωB97M-V energy in a vacuum": -874.3, "ωB97M-V SMD solvation": 830.7, "B3LYP-D4 nuclear motion, with spin and symmetry": -30.1, "total with no outer waters": -73.8, "ωB97M-V change to the model with outer waters": 65.5, "total with 12 outer waters": -8.3}, "species": [{"species": "[Cd(H₂O)₇]²⁺", "spin": "singlet", "coordination_number": 7, "shape": "capped trigonal prismatic", "bonds_to_the_centre": [{"donor": "H₂O", "B3LYP-D4_lengths_Å": [2.363, 2.377, 2.39, 2.394, 2.402, 2.414, 2.434], "ωB97M-V_bond_orders": [0.1, 0.1, 0.09, 0.09, 0.09, 0.09, 0.08]}], "ωB97M-V_charges_e": {"Cd": 1.61, "H₂O, on average": 0.06}, "most_positive_proton": {"on": "O", "ωB97M-V_charge_e": 0.429, "B3LYP-D4_bond_length_Å": 0.971}, "ωB97M-V_levels_eV": {"highest filled": -11.826, "lowest empty": 0.205}, "ωB97M-V_dipole_D": 5.0, "ωB97M-V_SMD_solvation_energy_kJ_per_mol": -905.4, "CCSD_T1_diagnostic": 0.0099, "B3LYP-D4_zero_point_energy_kJ_per_mol": 440.9, "B3LYP-D4_symmetric_stretch_of_the_bonds_to_the_centre_cm⁻¹": 290, "symmetry_number": 2, "searched": {"relaxations by the learned potential": 264, "constitutions ranked by DFT": 12, "forms that DFT began to relax": 7}, "other_forms": [{"form": "[Cd(H₂O)₆]²⁺", "spin": "singlet", "shape": "octahedral", "donors": {"H₂O": 6}, "free_energy_above_it_with_no_outer_waters_kJ_per_mol": {"ωB97M-V": -4.4, "PBE0-D3(BJ)": -9.8, "r²SCAN-D4": -1.4, "LC-ωPBE-D3(BJ)": -11.4}}, {"form": "[Cd(H₂O)₅]²⁺", "spin": "singlet", "shape": "trigonal bipyramidal", "donors": {"H₂O": 5}, "free_energy_above_it_with_no_outer_waters_kJ_per_mol": {"ωB97M-V": 10.3, "PBE0-D3(BJ)": 2.7, "r²SCAN-D4": 17.3, "LC-ωPBE-D3(BJ)": -0.6}}], "forms_compared_with_outer_waters": {"about": "Each is from its own search, and as DFT left it. Their free energies are by ωB97M-V and the learned potential's vibrations, and are unsure by about 10 kJ/mol. ", "forms": [{"form": "[Cd(H₂O)₇]²⁺", "spin": "singlet", "shape": "capped trigonal prismatic", "donors": {"H₂O": 7}, "free_energy_kJ_per_mol": 0}, {"form": "[Cd(H₂O)₆]²⁺", "spin": "singlet", "shape": "octahedral", "donors": {"H₂O": 6}, "free_energy_kJ_per_mol": 0}]}, "its_clusters_with_outer_waters": [{"hydrogen_bonds_given_to_the_outer_waters": 13, "hydrogen_bonds_taken_from_them": 3, "ωB97M-V_charge_on_them_e": 0.59, "B3LYP-D4_bonds_to_the_centre_Å": {"H₂O": [2.393, 2.398, 2.408, 2.408, 2.417, 2.456, 2.457]}, "ωB97M-V_chemical_potential_less_that_with_no_outer_waters_kJ_per_mol": -9.7}, {"hydrogen_bonds_given_to_the_outer_waters": 14, "hydrogen_bonds_taken_from_them": 4, "ωB97M-V_charge_on_them_e": 0.58, "B3LYP-D4_bonds_to_the_centre_Å": {"H₂O": [2.386, 2.4, 2.403, 2.42, 2.434, 2.437, 2.493]}, "ωB97M-V_chemical_potential_less_that_with_no_outer_waters_kJ_per_mol": -15.1}]}, {"species": "F⁻", "spin": "singlet", "ωB97M-V_most_negative_donor's_charge_e": -1.0, "ωB97M-V_levels_eV": {"highest filled": -10.196, "lowest empty": 3.901}, "ωB97M-V_dipole_D": 0.0, "ωB97M-V_SMD_solvation_energy_kJ_per_mol": -358.7, "CCSD_T1_diagnostic": 0.0207, "B3LYP-D4_zero_point_energy_kJ_per_mol": 0.0, "symmetry_number": 1, "its_clusters_with_outer_waters": [{"hydrogen_bonds_given_to_the_outer_waters": 0, "hydrogen_bonds_taken_from_them": 5, "ωB97M-V_charge_on_them_e": -0.36, "ωB97M-V_chemical_potential_less_that_with_no_outer_waters_kJ_per_mol": -73.5}, {"hydrogen_bonds_given_to_the_outer_waters": 0, "hydrogen_bonds_taken_from_them": 4, "ωB97M-V_charge_on_them_e": -0.35, "ωB97M-V_chemical_potential_less_that_with_no_outer_waters_kJ_per_mol": -68.4}, {"hydrogen_bonds_given_to_the_outer_waters": 0, "hydrogen_bonds_taken_from_them": 4, "ωB97M-V_charge_on_them_e": -0.33, "ωB97M-V_chemical_potential_less_that_with_no_outer_waters_kJ_per_mol": -70.5}]}, {"species": "[CdF(H₂O)₅]⁺", "spin": "singlet", "coordination_number": 6, "shape": "octahedral", "opposite_each_other": ["F and H₂O", "H₂O and H₂O", "H₂O and H₂O"], "bonds_to_the_centre": [{"donor": "F", "B3LYP-D4_lengths_Å": [2.137], "ωB97M-V_bond_orders": [0.17]}, {"donor": "H₂O", "B3LYP-D4_lengths_Å": [2.357, 2.37, 2.375, 2.376, 2.378], "ωB97M-V_bond_orders": [0.1, 0.1, 0.1, 0.09, 0.1]}], "ωB97M-V_charges_e": {"Cd": 1.6, "F": -0.89, "H₂O, on average": 0.06}, "most_positive_proton": {"on": "O", "ωB97M-V_charge_e": 0.43, "B3LYP-D4_bond_length_Å": 0.971}, "ωB97M-V_levels_eV": {"highest filled": -11.209, "lowest empty": 0.321}, "ωB97M-V_dipole_D": 7.78, "ωB97M-V_SMD_solvation_energy_kJ_per_mol": -371.8, "CCSD_T1_diagnostic": 0.0115, "B3LYP-D4_zero_point_energy_kJ_per_mol": 315.7, "symmetry_number": 4, "searched": {"relaxations by the learned potential": 264, "constitutions ranked by DFT": 13, "forms that DFT began to relax": 10}, "other_forms": [{"form": "[CdF(H₂O)₆]⁺", "spin": "singlet", "shape": "pentagonal bipyramidal", "donors": {"F": 1, "H₂O": 6}, "free_energy_above_it_with_no_outer_waters_kJ_per_mol": {"ωB97M-V": 19.5, "PBE0-D3(BJ)": 22.9, "r²SCAN-D4": 17.2, "LC-ωPBE-D3(BJ)": 25.7}}, {"form": "[CdF(H₂O)₄]⁺", "spin": "singlet", "shape": "trigonal bipyramidal", "donors": {"F": 1, "H₂O": 4}, "free_energy_above_it_with_no_outer_waters_kJ_per_mol": {"ωB97M-V": 5.7, "PBE0-D3(BJ)": 2.5, "r²SCAN-D4": 9.3, "LC-ωPBE-D3(BJ)": 1.0}}], "B3LYP-D4_harmonic_wavenumbers_cm⁻¹": "68i 38 44 50 56 61 74 77 80 82 88 91 102 119 204 204 255 256 287 379 383 386 388 399 414 474 478 479 482 501 1575 1575 1576 1576 1577 3751 3752 3752 3753 3755 3827 3827 3829 3829 3831", "B3LYP-D4_atoms_Å": "Cd 0.000 0.000 0.000; F -0.875 -0.828 1.766; O 1.014 0.902 -1.928; O -1.841 -0.577 -1.388; O 1.966 0.763 1.082; O -0.958 2.168 0.199; O 1.128 -1.975 -0.683; H -0.901 2.503 1.109; H 1.861 0.813 2.046; H 0.767 -2.757 -0.235; H -2.328 -1.339 -1.035; H 1.132 0.238 -2.626; H -1.556 -0.852 -2.275; H 2.066 -1.955 -0.432; H 2.205 1.663 0.808; H -1.908 2.152 -0.001; H 0.471 1.599 -2.332", "forms_compared_with_outer_waters": {"about": "Each is from its own search, and as DFT left it. Their free energies are by ωB97M-V and the learned potential's vibrations, and are unsure by about 10 kJ/mol. ", "forms": [{"form": "[CdF(H₂O)₅]⁺", "spin": "singlet", "shape": "octahedral", "donors": {"F": 1, "H₂O": 5}, "free_energy_kJ_per_mol": 0}, {"form": "[CdF(H₂O)₆]⁺", "spin": "singlet", "shape": "pentagonal bipyramidal", "donors": {"F": 1, "H₂O": 6}, "free_energy_kJ_per_mol": 22}]}, "its_clusters_with_outer_waters": [{"hydrogen_bonds_given_to_the_outer_waters": 10, "hydrogen_bonds_taken_from_them": 6, "ωB97M-V_charge_on_them_e": 0.29, "B3LYP-D4_bonds_to_the_centre_Å": {"F": [2.253], "H₂O": [2.338, 2.338, 2.348, 2.376, 2.392]}, "ωB97M-V_chemical_potential_less_that_with_no_outer_waters_kJ_per_mol": -35.8}], "the_first_cluster's_B3LYP-D4_atoms_Å": "Cd 0.000 0.000 0.000; F -1.114 -0.489 1.896; O 1.341 0.444 -1.863; O -1.573 -1.034 -1.404; O 1.793 0.922 1.257; O -1.063 2.080 -0.094; O 1.117 -2.114 0.080; H -0.836 2.621 0.703; H 1.420 1.030 2.162; H 0.646 -2.612 0.788; H -1.754 -1.956 -1.070; H 0.967 -0.077 -2.609; H -1.093 -1.154 -2.261; H 2.027 -1.921 0.424; H 1.983 1.847 0.942; H -2.057 2.052 -0.130; H 1.197 1.398 -2.078; O -3.753 2.007 -0.165; H -4.128 2.826 -0.523; H -3.963 1.307 -0.835; O 0.148 1.156 3.442; H 0.196 0.897 4.374; H -0.417 0.479 2.975; O 3.485 -1.214 1.051; H 4.157 -1.080 0.365; H 3.032 -0.342 1.146; O 0.735 3.083 -1.916; H 0.477 3.696 -2.643; H -0.081 2.866 -1.410; O -2.098 -3.488 -0.412; H -1.624 -3.465 0.454; H -1.656 -4.182 -0.923; O -0.246 3.495 2.103; H -0.147 2.750 2.745; H -0.823 4.148 2.526; O -4.089 -0.059 -1.897; H -3.176 -0.423 -1.785; H -4.148 0.198 -2.829; O -0.704 -3.032 1.895; H -0.919 -2.070 2.048; H -0.689 -3.467 2.760; O 1.213 -3.474 -2.308; H 0.622 -4.239 -2.240; H 1.181 -3.046 -1.416; O 0.094 -1.348 -3.539; H -0.072 -1.429 -4.490; H 0.512 -2.199 -3.242; O 0.140 4.804 -3.993; H -0.113 5.692 -3.693; H -0.603 4.516 -4.548; O 2.062 3.511 0.493; H 1.296 3.727 1.067; H 1.681 3.484 -0.415"}], "run_times": ["a search by a learned potential (OrbMol-v2, with a cheap continuum), with single points by B3LYP-D4 in C-PCM water in PySCF, 3 runs (3 to 25 atoms): 18 to 315 s each on 8 vCPUs (AMD EPYC).", "relaxation of the likeliest forms by B3LYP-D4 in C-PCM water, in PySCF, 6 runs (14 to 25 atoms): 108 to 539 s each on 8 vCPUs (AMD EPYC, Intel Xeon).", "a search by a learned potential (OrbMol-v2, with a cheap continuum), with single points and forces by B3LYP-D4 in C-PCM water in PySCF, 2 runs (20 to 25 atoms): 228 to 264 s each on 8 vCPUs (AMD EPYC, Intel Xeon).", "relaxation of the likeliest forms by B3LYP-D4 in C-PCM water, in PySCF (3 atoms): 17 s on 4 vCPUs (AMD EPYC).", "vibrations by B3LYP-D4 in C-PCM water, in PySCF, 3 runs (3 to 14 atoms): 5 to 338 s each on 4 vCPUs (AMD EPYC, Intel Xeon).", "def2-TZVPD single points in PySCF, in four functionals in SMD water, and in ωB97M-V also in C-PCM and a vacuum, 14 runs (1 to 22 atoms): 8 to 741 s each on 4 vCPUs (AMD EPYC, Intel Xeon).", "vibrations by B3LYP-D4 in C-PCM water, in PySCF, 6 runs (16 to 22 atoms): 158 to 408 s each on 16 vCPUs (AMD EPYC, Intel Xeon).", "a search of outer waters by a learned potential (OrbMol-v2, with a cheap continuum), 9 runs (37 to 58 atoms): 409 to 1,423 s each on 32 vCPUs (AMD EPYC, Intel Xeon).", "relaxation with outer waters by B3LYP-D4 in C-PCM water, in PySCF, 9 runs (37 to 58 atoms): 219 to 965 s each on 16 vCPUs (AMD EPYC, Intel Xeon).", "def2-TZVPD single points in PySCF, in three functionals in SMD water, 2 runs (58 atoms): 701 to 724 s each on 32 vCPUs (AMD EPYC).", "def2-TZVPD single points in PySCF, in three functionals in SMD water, 4 runs (53 to 56 atoms): 931 to 1,107 s each on 16 vCPUs (AMD EPYC).", "vibrations with outer waters by B3LYP-D4 in C-PCM water, in PySCF, 9 runs (37 to 58 atoms): 590 to 2,785 s each on 32 vCPUs (AMD EPYC).", "single point by B3LYP-D4 in C-PCM water, in PySCF (1 atoms): 10 s on 4 vCPUs (AMD EPYC).", "def2-TZVPD single points in PySCF, in three functionals in SMD water, 3 runs (37 atoms): 510 to 528 s each on 8 vCPUs (AMD EPYC)."]}